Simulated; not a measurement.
{"material": "amorphous SiO₂/largely crystalline HfO₂ with an oxide layer of Tm, at 10.9×10¹⁴ cations/cm²", "family": "thinner and thicker dipole layers between amorphous silica and largely crystalline hafnia", "design": {"dopant": "Tm", "codopant": null, "share": 50, "cations": 12}, "added_cations_1e14_per_cm2": {"Tm": 10.88}, "method": "Learned potentials made this structure. NEP89 quenched the two films, and PET-MAD relaxed them, and then, with every mass set to 25 u, melted the middle of the stack at 5000 K, held it at 3200 K for 4.5 ps, cooled it to 1400 K in 9 ps and then to 100 K, and relaxed it. r²SCAN in our DFT code at 500 eV (PAW, Γ point, dipole correction) then relaxed it for up to 12 steps, towards 0.12 eV/Å. Atoms tagged 0 stayed where the potentials put them, and those tagged 2 moved as one body. The undoped stacks' and crystalline oxides' values were calculated beforehand in our DFT code, with the same PAW files. A threshold shift is the vacuum step of a blank, which is the same stack with a layer of HfO₂, less this stack's. The learned potential is poor for open 4f shells, so it melted Lu in place of Tm, and only the DFT relaxation tells the two apart. There Tm is trivalent, with its 4f electrons held in the core, so their levels are left out of the gap. The blank's layer has as many cations as this one. What HSE06 adds to the blank is taken from a blank with eight. No cell was tested for whether bonds still join the silica to the hafnia.", "check_against_measurements": "At this dose the method failed its check. With La, Al and Y, mean shifts from the blank were 0.37 V off, where predicting no shift gives 0.29, though the three came out in the measured order. From the stack with no layer, which wasn't the check's zero, they were 0.20 V off. The measured values were interpolated or scaled from other doses, and the other elements and quantities are unchecked at this one. No measured shift was compared for Tm.", "limits": "There is no silicon channel, gate metal or fixed charge, and the layer was put at the interface by hand. The potentials have no explicit long-range electrostatics. PET-MAD's energies favour large dipoles more than r²SCAN's do, so it probably exaggerates differences between layers. The slab's free faces can set its gap. The melt's height is fixed by an assumed volume for each oxide, which the added thickness mostly repeats.", "note": "This is one small glass. Its step scatters from glass to glass by 0.6 to 1.2 V, depending on the layer, so only the mean of many is a prediction. A state's shares are as our DFT code divides it among the atoms, and another division would give other shares.", "caution": "Some of these results are doubtful; see the notes after them.", "zero_of_the_shifts": "The blank only adds HfO₂ to HfO₂, which should shift nothing, yet its vacuum step lies 0.41 ± 0.05 V from that of the stack with no layer, for an unknown cause. So the zero of these shifts is unsure by about that much, and those from the blank were mostly more negative than the measured ones. This layer's mean shift is negative from the blank and positive from the stack with no layer, so the calculation doesn't show which way it moves a threshold.", "threshold_shift_of_all_cells_V": {"mean": -0.392, "standard_error": 0.08, "cells": 128, "mean_from_the_stack_with_no_layer": 0.018}, "r2SCAN": {"vacuum_step_hafnia_less_silica_eV": -2.39, "slab_gap_eV": 3.974, "highest_filled_state_shares": {"Si": 0.03, "O": 0.95, "Hf": 0.0, "Tm": 0.02}, "lowest_empty_state_shares": {"Si": 0.0, "O": 0.41, "Hf": 0.57, "Tm": 0.02}, "threshold_shift_V": 0.886, "largest_force_left_eV_per_angstrom": 0.101, "dopants": {"Tm": {"effective_coordination_number": 5.41, "oxygen_bond_angstrom": 2.211, "share_of_its_oxygens_on_Si": 0.46, "share_of_its_oxygens_on_Hf": 0.51}}, "Si_O_Si_bridges": 39, "oxygens_on_one_Si": 18, "O_O_bonds": 0}, "structure_from_the_learned_potentials": {"cell_angstrom": [10.5, 10.5, 31.0], "elements": "Si O Si O O O O O O Si O O Si O O O Si O O O Si O O O Si O O O O O Si O Si Si Si Si Si Si O O O O O Si Si O O O Si O O Si O Si Si O O Si O Si O O O O Si O O O O O Si O O Hf O O O O O O O O Hf Hf O Hf O O Hf O O O O O O O O O Hf Hf Hf Hf Hf Hf Hf O Hf O O O O O Hf Hf Hf Hf O O O Hf O O O Hf O O O Hf O O O O O Hf Hf O O O O Hf O Hf O O O O Tm O O Tm O O O Tm Tm Tm Tm O O Tm O O Tm O Tm Tm O O Tm O O O O Tm", "tags": "001010011000010001111111000001010000111000110110110101100110010001101110211221221112112121212112221212111221111211212211222211222212122112121221111111111111111111111111111111", "positions_angstrom": [[4.132, 8.754, 6.191], [2.688, 8.373, 5.489], [9.42, 8.586, 13.844], [7.721, 10.191, 6.552], [3.078, 10.244, 19.925], [3.812, 10.216, 6.799], [1.936, 1.716, 6.31], [5.225, 1.797, 10.233], [9.074, 7.044, 14.264], [5.612, 3.394, 6.903], [0.353, 2.418, 8.399], [10.269, 0.332, 6.905], [8.254, 7.881, 8.727], [9.183, 2.696, 10.599], [8.756, 3.938, 8.162], [3.432, 5.638, 8.609], [9.342, 2.672, 8.993], [2.754, 2.002, 11.122], [0.697, 6.538, 12.294], [5.176, 0.699, 12.787], [0.046, 4.277, 16.675], [6.946, 3.988, 10.736], [6.766, 7.148, 12.833], [1.191, 6.038, 9.738], [0.407, 1.832, 6.861], [3.043, 1.366, 8.579], [9.001, 9.326, 8.709], [4.945, 4.82, 6.48], [0.233, 7.231, 5.811], [0.596, 8.697, 13.941], [9.237, 6.753, 6.249], [3.059, 7.65, 10.495], [8.638, 3.799, 6.535], [2.546, 6.866, 9.234], [3.883, 5.871, 7.054], [1.753, 7.31, 6.337], [0.637, 5.438, 11.101], [3.072, 3.467, 11.768], [3.891, 10.201, 10.621], [9.83, 2.774, 6.034], [2.514, 5.866, 6.159], [5.71, 3.415, 8.507], [8.311, 4.1, 12.949], [9.028, 9.919, 16.517], [7.04, 8.724, 6.333], [0.636, 5.02, 18.041], [8.738, 9.567, 14.939], [8.46, 1.379, 8.515], [5.579, 3.382, 10.113], [8.78, 8.838, 12.375], [4.424, 7.41, 7.079], [6.462, 1.125, 16.505], [5.634, 8.903, 5.529], [7.43, 8.141, 11.706], [8.467, 3.968, 11.362], [9.16, 6.843, 7.872], [8.917, 5.226, 5.822], [3.707, 1.212, 10.075], [7.91, 7.487, 10.267], [3.354, 1.25, 7.01], [6.888, 8.104, 7.855], [9.561, 5.103, 10.913], [7.098, 3.296, 6.238], [4.581, 2.198, 6.499], [8.854, 0.055, 7.665], [3.92, 5.144, 17.259], [6.324, 9.266, 11.337], [1.863, 7.658, 7.956], [9.278, 5.226, 16.217], [4.132, 8.854, 12.823], [4.946, 9.93, 11.868], [8.114, 7.74, 5.586], [9.134, 1.545, 25.456], [6.837, 8.433, 19.848], [0.042, 5.11, 21.465], [6.325, 1.542, 25.507], [9.135, 5.047, 25.454], [3.774, 8.21, 16.168], [1.395, 3.294, 23.695], [3.89, 8.543, 25.458], [5.556, 3.549, 19.692], [5.281, 1.454, 21.186], [1.585, 8.642, 20.096], [10.429, 10.292, 25.083], [5.494, 5.697, 14.85], [4.208, 3.34, 21.375], [3.885, 1.55, 25.452], [7.857, 10.209, 19.891], [7.762, 1.544, 23.984], [2.857, 6.755, 19.812], [3.926, 6.793, 23.498], [2.802, 1.61, 21.806], [9.141, 8.545, 25.457], [8.051, 5.13, 21.881], [2.806, 6.719, 14.054], [3.882, 5.047, 25.458], [6.324, 5.043, 25.508], [3.92, 3.3, 23.498], [6.826, 5.041, 20.296], [5.179, 6.794, 25.083], [1.73, 8.885, 16.042], [2.514, 5.045, 23.982], [9.492, 3.23, 21.39], [9.445, 6.887, 21.38], [4.17, 6.738, 21.395], [6.645, 3.294, 23.694], [10.432, 6.794, 25.079], [8.126, 6.71, 19.67], [5.373, 8.623, 21.285], [8.066, 1.584, 21.798], [5.672, 1.401, 17.986], [9.171, 3.293, 23.5], [1.415, 5.028, 19.986], [1.596, 1.502, 20.116], [7.762, 5.044, 23.983], [4.234, 10.28, 21.497], [9.174, 10.292, 23.499], [1.075, 5.044, 25.505], [8.021, 8.431, 21.768], [9.378, 10.305, 21.344], [1.075, 1.543, 25.511], [6.331, 8.545, 25.509], [6.648, 10.293, 23.691], [5.174, 3.294, 25.081], [1.204, 4.432, 15.469], [10.262, 2.74, 16.894], [6.65, 6.795, 23.697], [5.182, 10.292, 25.082], [1.398, 10.294, 23.695], [3.925, 10.291, 23.5], [0.075, 8.593, 21.601], [9.175, 6.795, 23.497], [0.063, 1.465, 21.632], [2.517, 8.545, 23.983], [2.511, 1.544, 23.984], [5.536, 6.568, 19.716], [2.795, 5.074, 21.798], [1.401, 6.796, 23.689], [6.176, 2.391, 15.565], [10.425, 3.293, 25.084], [2.225, 8.749, 18.035], [7.766, 8.544, 23.985], [1.082, 8.542, 25.506], [2.816, 8.484, 21.824], [3.362, 2.754, 15.997], [3.528, 3.352, 13.331], [0.544, 6.193, 14.446], [0.307, 6.992, 19.691], [2.743, 0.118, 15.546], [7.516, 5.549, 14.183], [0.158, 10.278, 16.523], [2.506, 1.494, 18.174], [5.358, 5.041, 21.748], [4.451, 1.496, 14.523], [4.118, 3.161, 17.975], [3.514, 4.726, 15.107], [1.471, 1.682, 16.373], [0.669, 7.245, 16.29], [1.652, 4.266, 11.65], [4.04, 10.229, 17.586], [8.722, 8.661, 17.487], [5.432, 8.87, 18.486], [6.934, 1.705, 19.845], [2.948, 3.497, 19.798], [4.822, 7.632, 14.391], [9.704, 6.809, 17.773], [5.481, 10.466, 15.895], [0.417, 10.322, 19.792], [2.219, 8.034, 12.35], [8.162, 3.483, 19.856], [0.474, 3.181, 19.93], [7.989, 0.656, 16.859], [4.31, 4.106, 10.87], [4.053, 7.088, 18.023]]}, "structure_after_r2SCAN": {"cell_angstrom": [10.5, 10.5, 31.0], "elements": "Si O Si O O O O O O Si O O Si O O O Si O O O Si O O O Si O O O O O Si O Si Si Si Si Si Si O O O O O Si Si O O O Si O O Si O Si Si O O Si O Si O O O O Si O O O O O Si O O Hf O O O O O O O O Hf Hf O Hf O O Hf O O O O O O O O O Hf Hf Hf Hf Hf Hf Hf O Hf O O O O O Hf Hf Hf Hf O O O Hf O O O Hf O O O Hf O O O O O Hf Hf O O O O Hf O Hf O O O O Tm O O Tm O O O Tm Tm Tm Tm O O Tm O O Tm O Tm Tm O O Tm O O O O Tm", "tags": "001010011000010001111111000001010000111000110110110101100110010001101110211221221112112121212112221212111221111211212211222211222212122112121221111111111111111111111111111111", "positions_angstrom": [[4.132, 8.754, 6.191], [2.688, 8.373, 5.489], [9.531, 8.665, 13.776], [7.721, 10.191, 6.552], [3.389, 10.416, 19.727], [3.812, 10.216, 6.799], [1.936, 1.716, 6.31], [5.227, 1.847, 10.241], [9.21, 7.132, 14.246], [5.612, 3.394, 6.903], [0.353, 2.418, 8.399], [10.269, 0.332, 6.905], [8.254, 7.881, 8.727], [9.202, 2.714, 10.6], [8.756, 3.938, 8.162], [3.432, 5.638, 8.609], [9.342, 2.672, 8.993], [2.758, 2.062, 11.103], [0.734, 6.638, 12.245], [5.348, 0.75, 12.671], [0.186, 4.328, 16.631], [6.966, 4.01, 10.745], [6.87, 7.208, 12.843], [1.201, 6.047, 9.731], [0.407, 1.832, 6.861], [3.043, 1.366, 8.579], [9.001, 9.326, 8.709], [4.945, 4.82, 6.48], [0.233, 7.231, 5.811], [0.698, 8.81, 13.845], [9.237, 6.753, 6.249], [3.116, 7.672, 10.452], [8.638, 3.799, 6.535], [2.546, 6.866, 9.234], [3.883, 5.871, 7.054], [1.753, 7.31, 6.337], [0.654, 5.488, 11.106], [3.102, 3.531, 11.729], [3.912, 10.249, 10.599], [9.83, 2.774, 6.034], [2.514, 5.866, 6.159], [5.71, 3.415, 8.507], [8.368, 4.105, 12.952], [9.228, 10.045, 16.415], [7.04, 8.724, 6.333], [0.802, 5.147, 17.93], [8.865, 9.671, 14.857], [8.46, 1.379, 8.515], [5.597, 3.426, 10.104], [8.846, 8.894, 12.322], [4.424, 7.41, 7.079], [6.699, 1.268, 16.371], [5.634, 8.903, 5.529], [7.504, 8.173, 11.675], [8.492, 3.986, 11.36], [9.16, 6.843, 7.872], [8.917, 5.226, 5.822], [3.718, 1.263, 10.06], [7.953, 7.464, 10.267], [3.354, 1.25, 7.01], [6.888, 8.104, 7.855], [9.586, 5.129, 10.936], [7.098, 3.296, 6.238], [4.581, 2.198, 6.499], [8.854, 0.055, 7.665], [4.021, 5.271, 17.148], [6.373, 9.257, 11.256], [1.863, 7.658, 7.956], [9.441, 5.295, 16.133], [4.197, 8.951, 12.765], [5.027, 9.983, 11.786], [8.114, 7.74, 5.586], [9.472, 1.727, 25.259], [7.151, 8.614, 19.586], [0.362, 5.294, 21.287], [6.662, 1.725, 25.309], [9.472, 5.23, 25.257], [4.004, 8.365, 16.02], [1.732, 3.476, 23.498], [4.228, 8.726, 25.26], [5.866, 3.722, 19.5], [5.602, 1.622, 20.987], [1.883, 8.811, 19.916], [10.767, 10.474, 24.886], [5.63, 5.778, 14.833], [4.533, 3.504, 21.185], [4.223, 1.732, 25.255], [8.15, 10.385, 19.712], [8.1, 1.727, 23.786], [3.147, 6.935, 19.652], [4.264, 6.975, 23.3], [3.128, 1.773, 21.624], [9.478, 8.728, 25.26], [8.372, 5.313, 21.693], [2.91, 6.814, 13.988], [4.22, 5.23, 25.261], [6.662, 5.225, 25.31], [4.257, 3.483, 23.3], [7.134, 5.211, 20.117], [5.517, 6.976, 24.886], [1.937, 9.003, 15.87], [2.851, 5.227, 23.784], [9.807, 3.404, 21.199], [9.753, 7.067, 21.191], [4.494, 6.916, 21.199], [6.983, 3.477, 23.496], [10.769, 6.976, 24.882], [8.418, 6.863, 19.48], [5.692, 8.804, 21.048], [8.382, 1.77, 21.598], [5.902, 1.525, 17.847], [9.509, 3.475, 23.302], [1.715, 5.196, 19.812], [1.898, 1.66, 19.941], [8.099, 5.227, 23.786], [4.555, 10.449, 21.294], [9.512, 10.475, 23.302], [1.413, 5.227, 25.307], [8.337, 8.603, 21.569], [9.688, 10.474, 21.148], [1.412, 1.725, 25.313], [6.669, 8.728, 25.312], [6.986, 10.475, 23.494], [5.512, 3.477, 24.884], [1.336, 4.427, 15.41], [10.423, 2.797, 16.896], [6.988, 6.978, 23.499], [5.52, 10.475, 24.884], [1.736, 10.477, 23.498], [4.262, 10.473, 23.303], [0.393, 8.766, 21.433], [9.512, 6.978, 23.3], [0.372, 1.628, 21.459], [2.855, 8.728, 23.786], [2.848, 1.727, 23.787], [5.827, 6.715, 19.508], [3.123, 5.252, 21.612], [1.738, 6.978, 23.492], [6.425, 2.556, 15.457], [10.763, 3.475, 24.886], [2.472, 8.902, 17.871], [8.104, 8.727, 23.787], [1.419, 8.725, 25.309], [3.145, 8.671, 21.638], [3.604, 2.866, 15.867], [3.628, 3.414, 13.265], [0.679, 6.24, 14.381], [0.598, 7.173, 19.509], [2.936, 0.253, 15.394], [7.665, 5.576, 14.214], [0.355, 10.379, 16.383], [2.731, 1.659, 17.998], [5.683, 5.212, 21.572], [4.678, 1.626, 14.392], [4.381, 3.288, 17.817], [3.648, 4.836, 15.006], [1.669, 1.849, 16.176], [0.881, 7.366, 16.17], [1.682, 4.338, 11.695], [4.255, 10.368, 17.41], [8.888, 8.799, 17.402], [5.706, 9.016, 18.283], [7.253, 1.883, 19.628], [3.247, 3.647, 19.645], [5.002, 7.708, 14.245], [9.921, 6.94, 17.646], [5.719, 10.624, 15.742], [0.711, 10.486, 19.622], [2.276, 8.152, 12.265], [8.481, 3.674, 19.669], [0.794, 3.348, 19.786], [8.219, 0.806, 16.757], [4.322, 4.173, 10.826], [4.315, 7.22, 17.845]]}, "notes_on_the_results": {"known_limit": "Where our DFT code holds a lanthanide's 4f shell in the core, it uses pslibrary's PAW files with an added f projector. That projector was set by agreement with VASP, so a repeat in VASP isn't wholly independent. "}, "run_times": ["melt and quench of 2 cells with the learned potential PET-MAD, 64 runs (174 atoms): 3,238 to 5,021 s each on 4 vCPUs (AMD EPYC).", "r²SCAN relaxation in our DFT code, 128 runs (174 atoms): 156 to 1,093 s each on 16 vCPUs (AMD EPYC, Intel Xeon).", "HSE06 single point in our DFT code, 4 runs (174 atoms): 609 to 1,750 s each on 16 vCPUs (AMD EPYC, Intel Xeon)."]}